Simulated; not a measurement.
{"formula": "Na4H2O", "space_group": "Pbam", "property": "effective masses", "method": {"name": "r²SCAN without spin–orbit coupling or phonons, as the bare bands' conductivity masses, averaged over each edge's carriers at 300 K", "program": "The DFT code and BoltzTraP2 26.3.1", "known_error": "We have no test on bands as narrow as its holes', whose masses depend strongly on the functional, and whose real carriers often hop as small polarons, while in our tests the electrons' masses of 12 semiconductors were 8% off HSE06's."}, "notes": ["A carrier's mass is the harmonic mean over directions.", "The distance to the next band is the least at one k-point, among the states within 0.1 eV of the edge.", "Values are capped at 50 mₑ. A heavier mass is only rough, and the interpolation's noise can make it far too light.", "Coordinates of k are in the reciprocal axes of the conventional cell.", "The remaining notes are on the crystal's structure and ground state.", "The gap in r²SCAN is typically 20 to 30% too narrow, by our tests."], "caution": "Some of these results are doubtful; see the notes after them.", "structure": {"cell": {"a": 5.863, "b": 10.343, "c": 3.52}, "sites": [["Na", "4g", 0.1666, 0.1945, 0], ["Na", "4h", 0.229, 0.9566, 0.5], ["O", "2a", 0, 0, 0], ["H", "4h", 0.046, 0.68, 0.5]], "relaxed_in": "r²SCAN", "starting_structure": "a calculated one from the Alexandria database"}, "values": {"electron_mass_mₑ": 0.53, "electron_masses_by_direction_mₑ": {"along c": 0.34, "along a": 0.72, "along b": 0.75}, "electron_density_of_states_mass_mₑ": 0.56, "effective_density_of_conduction_states_at_300_K_per_cm3": 1.1e+19, "conduction_bottom_at": "zone-boundary point k = (0, 0, 0.5)", "distance_to_the_next_conduction_band_eV": 0.87, "hole_mass_mₑ": 3.1, "hole_masses_by_direction_mₑ": {"along c": 1.0, "along b": "over 50", "along a": "over 50"}, "hole_density_of_states_mass_mₑ": 15, "effective_density_of_valence_states_at_300_K_per_cm3": 1.5e+21, "valence_top_at": "zone-boundary point k = (0.5, 0, 0)", "distance_to_the_next_valence_band_eV": 0.0}, "ground_state": {"method": "r²SCAN", "program": "dft", "energy_above_hull_meV_per_atom": 45, "magnetic_order": "none"}, "notes_on_the_results": {"notes": ["Holes, whose edge lies at the zone-boundary point k = (0.5, 0, 0): 1.02 mₑ along c, 1600 along b and 2700 along a, with a harmonic mean of 3.06. Their density-of-states mass, with all bands and valleys, is 15.5 mₑ. Two bands meet at the edge, to within 5 meV.", "HSE06 puts the valence top at zone-boundary point k = (0.5, 0.5, 0), so the holes' masses may differ from these."]}, "run_times": {"this_property": ["r²SCAN single point with band energies, 2 runs (14 atoms, 48 k-points): 9 s (bands at 1 k-point) and 13 s (bands at 54 k-points) on 4 vCPUs (Intel Xeon).", "r²SCAN single point with band energies, 5 runs (14 atoms, 48 k-points): from 5 s (bands at 251 k-points) to 10 s (bands at 191 k-points) on 16 vCPUs, summing to 39 s.", "BoltzTraP2, band interpolation and Boltzmann transport (14 atoms, 6 bands, 567 irreducible k-points): 16 s on 4 vCPUs (AMD EPYC).", "Together these used 13 vCPU-minutes."]}}